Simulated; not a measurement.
{"series": "Responses to fields and strains: ZnO with 2n La on cation sites and n cation vacancies, in a cell of 48 formula units, stress-free", "what_changes": "the number n", "about": "These values are gathered from the members' own records, and the series may have further members that aren't given here. A pair of members is compared in the methods that have both. The methods disagree on it if two put it in opposite orders, each by more than any stated margin, and it's otherwise too close to tell if one is within that margin. Signs are counted likewise. A percentage is null where the mean size is within the margin. Agreement between methods doesn't show that they're right.", "quantities": [{"quantity": "the wurtzite phase's static permittivity along c", "methods_and_checks": ["DFT, for one domain at 0 K, from structures that the learned potential PET-MAD proposed. Each functional has its own relaxations. Against measurements, the static permittivity of stress-free cells in r²SCAN+rVV10 had errors of +12 to +18% (2 values) in ZnO and its alloys."], "members": [{"member": "n = 0 (Zn48O48)", "r²SCAN+rVV10": 9.52, "r²SCAN": 9.65, "PBEsol": 10.86, "LDA": 10.11, "HSE06": 9.04}, {"member": "n = 1 (Zn45La2O48)", "r²SCAN+rVV10": 10.9, "r²SCAN": 10.94, "PBEsol": 11.8, "LDA": 11.27, "HSE06": 10.06}, {"member": "n = 2 (Zn42La4O48)", "r²SCAN+rVV10": 11.01, "r²SCAN": 11.1, "PBEsol": 11.98, "LDA": 11.31, "HSE06": 10.47}, {"member": "n = 3 (Zn39La6O48)", "note": "Its own record lists a doubt. In r²SCAN+rVV10 and LDA the wurtzite cell would deform if it were wholly free, so its permittivity is only that of a held cell.", "r²SCAN": 12.6, "PBEsol": 13.51, "LDA": 12.8, "HSE06": 12.01}]}, {"quantity": "the wurtzite phase's e33, in C/m²", "methods_and_checks": ["DFT, for one domain at 0 K, from structures that the learned potential PET-MAD proposed. Each functional has its own relaxations. Against measurements, the constants e of stress-free cells in r²SCAN+rVV10 had errors of +9 to +43% (3 values) in ZnO and its alloys."], "members": [{"member": "n = 0 (Zn48O48)", "r²SCAN+rVV10": 1.33, "r²SCAN": 1.26, "PBEsol": 1.25, "LDA": 1.32, "HSE06": 1.16}, {"member": "n = 1 (Zn45La2O48)", "r²SCAN+rVV10": 1.45, "r²SCAN": 1.4, "PBEsol": 1.33, "LDA": 1.48, "HSE06": 1.17}, {"member": "n = 2 (Zn42La4O48)", "r²SCAN+rVV10": 1.34, "r²SCAN": 1.24, "PBEsol": 1.2, "LDA": 1.3, "HSE06": 1.1}, {"member": "n = 3 (Zn39La6O48)", "note": "No value in r²SCAN+rVV10. It's unstable against some strain, so nothing that rests on its stiffness is given. Its own record lists a doubt. In r²SCAN+rVV10 and LDA the wurtzite cell would deform if it were wholly free.", "r²SCAN": 1.3, "PBEsol": 1.3, "HSE06": 1.13}], "agreement": {"margin": 0.015, "all methods": {"on_each_member's_sign": {"agree": 4, "disagree": 0}, "on_each_pair's_order": {"agree": 3, "disagree": 1, "too_close_to_tell": 2}}, "PBEsol against r²SCAN": {"on_each_member's_sign": {"agree": 4, "disagree": 0}, "on_each_pair's_order": {"agree": 6, "disagree": 0}, "mean_difference": -0.03, "mean_absolute_difference_as_percent_of_the_mean_size": 2.3, "mean_absolute_difference_in_changes_between_members_as_percent_of_their_mean_size": 46.2}, "HSE06 against r²SCAN": {"on_each_member's_sign": {"agree": 4, "disagree": 0}, "on_each_pair's_order": {"agree": 4, "disagree": 1, "too_close_to_tell": 1}, "mean_difference": -0.16, "mean_absolute_difference_as_percent_of_the_mean_size": 12.3, "mean_absolute_difference_in_changes_between_members_as_percent_of_their_mean_size": 80.8}, "r²SCAN+rVV10 against r²SCAN": {"on_each_member's_sign": {"agree": 3, "disagree": 0}, "on_each_pair's_order": {"agree": 2, "disagree": 0, "too_close_to_tell": 1}, "mean_difference": 0.0733, "mean_absolute_difference_as_percent_of_the_mean_size": 5.6, "mean_absolute_difference_in_changes_between_members_as_percent_of_their_mean_size": 31.3}, "LDA against r²SCAN": {"on_each_member's_sign": {"agree": 3, "disagree": 0}, "on_each_pair's_order": {"agree": 3, "disagree": 0}, "mean_difference": 0.0667, "mean_absolute_difference_as_percent_of_the_mean_size": 5.1, "mean_absolute_difference_in_changes_between_members_as_percent_of_their_mean_size": 12.5}}}, {"quantity": "the wurtzite phase's d33 with its plane clamped, in pm/V", "methods_and_checks": ["DFT, for one domain at 0 K, from structures that the learned potential PET-MAD proposed. Each functional has its own relaxations. Against measurements, the constants d of stress-free cells in r²SCAN+rVV10 had errors of +71 to +122% (2 values) in ZnO and its alloys."], "members": [{"member": "n = 0 (Zn48O48)", "r²SCAN+rVV10": 5.95, "r²SCAN": 5.71, "PBEsol": 5.75, "LDA": 5.51, "HSE06": 5.3}, {"member": "n = 1 (Zn45La2O48)", "r²SCAN+rVV10": 7.49, "r²SCAN": 7.25, "PBEsol": 6.89, "LDA": 7.27, "HSE06": 5.86}, {"member": "n = 2 (Zn42La4O48)", "r²SCAN+rVV10": 6.9, "r²SCAN": 6.28, "PBEsol": 6.15, "LDA": 6.16, "HSE06": 5.53}, {"member": "n = 3 (Zn39La6O48)", "note": "No value in r²SCAN+rVV10. It's unstable against some strain, so nothing that rests on its stiffness is given. Its own record lists a doubt. In r²SCAN+rVV10 and LDA the wurtzite cell would deform if it were wholly free. The wurtzite phase's softest strain has a modulus of 14 GPa in r²SCAN, 15 GPa in PBEsol and 24 GPa in HSE06, so the constants d that involve it are uncertain.", "r²SCAN": 7.81, "PBEsol": 8.06, "HSE06": 6.63}], "agreement": {"margin": 0.05, "all methods": {"on_each_member's_sign": {"agree": 4, "disagree": 0}, "on_each_pair's_order": {"agree": 6, "disagree": 0}}, "PBEsol against r²SCAN": {"on_each_member's_sign": {"agree": 4, "disagree": 0}, "on_each_pair's_order": {"agree": 6, "disagree": 0}, "mean_difference": -0.05, "mean_absolute_difference_as_percent_of_the_mean_size": 2.9, "mean_absolute_difference_in_changes_between_members_as_percent_of_their_mean_size": 27.5}, "HSE06 against r²SCAN": {"on_each_member's_sign": {"agree": 4, "disagree": 0}, "on_each_pair's_order": {"agree": 6, "disagree": 0}, "mean_difference": -0.932, "mean_absolute_difference_as_percent_of_the_mean_size": 13.8, "mean_absolute_difference_in_changes_between_members_as_percent_of_their_mean_size": 46.4}, "r²SCAN+rVV10 against r²SCAN": {"on_each_member's_sign": {"agree": 3, "disagree": 0}, "on_each_pair's_order": {"agree": 3, "disagree": 0}, "mean_difference": 0.367, "mean_absolute_difference_as_percent_of_the_mean_size": 5.7, "mean_absolute_difference_in_changes_between_members_as_percent_of_their_mean_size": 24.7}, "LDA against r²SCAN": {"on_each_member's_sign": {"agree": 3, "disagree": 0}, "on_each_pair's_order": {"agree": 3, "disagree": 0}, "mean_difference": -0.1, "mean_absolute_difference_as_percent_of_the_mean_size": 1.8, "mean_absolute_difference_in_changes_between_members_as_percent_of_their_mean_size": 14.3}}}, {"quantity": "the wurtzite phase's thickness coupling kt², in %", "methods_and_checks": ["DFT, for one domain at 0 K, from structures that the learned potential PET-MAD proposed. Each functional has its own relaxations. This quantity wasn't checked against measurements in ZnO."], "members": [{"member": "n = 0 (Zn48O48)", "r²SCAN+rVV10": 8.6, "r²SCAN": 7.8, "PBEsol": 6.9, "LDA": 7.5, "HSE06": 7.1}, {"member": "n = 1 (Zn45La2O48)", "r²SCAN+rVV10": 10.1, "r²SCAN": 9.5, "PBEsol": 8.0, "LDA": 9.8, "HSE06": 7.2}, {"member": "n = 2 (Zn42La4O48)", "r²SCAN+rVV10": 8.7, "r²SCAN": 7.3, "PBEsol": 6.5, "LDA": 7.4, "HSE06": 6.2}, {"member": "n = 3 (Zn39La6O48)", "note": "No value in r²SCAN+rVV10. It's unstable against some strain, so nothing that rests on its stiffness is given. Its own record lists a doubt. In r²SCAN+rVV10 and LDA the wurtzite cell would deform if it were wholly free.", "r²SCAN": 8.4, "PBEsol": 8.1, "HSE06": 6.6}], "agreement": {"margin": 0.15, "all methods": {"on_each_member's_sign": {"agree": 4, "disagree": 0}, "on_each_pair's_order": {"agree": 2, "disagree": 1, "too_close_to_tell": 3}}, "PBEsol against r²SCAN": {"on_each_member's_sign": {"agree": 4, "disagree": 0}, "on_each_pair's_order": {"agree": 5, "disagree": 0, "too_close_to_tell": 1}, "mean_difference": -0.875, "mean_absolute_difference_as_percent_of_the_mean_size": 10.6, "mean_absolute_difference_in_changes_between_members_as_percent_of_their_mean_size": 51.4}, "HSE06 against r²SCAN": {"on_each_member's_sign": {"agree": 4, "disagree": 0}, "on_each_pair's_order": {"agree": 4, "disagree": 1, "too_close_to_tell": 1}, "mean_difference": -1.48, "mean_absolute_difference_as_percent_of_the_mean_size": 17.9, "mean_absolute_difference_in_changes_between_members_as_percent_of_their_mean_size": 76.4}, "r²SCAN+rVV10 against r²SCAN": {"on_each_member's_sign": {"agree": 3, "disagree": 0}, "on_each_pair's_order": {"agree": 2, "disagree": 0, "too_close_to_tell": 1}, "mean_difference": 0.933, "mean_absolute_difference_as_percent_of_the_mean_size": 11.4, "mean_absolute_difference_in_changes_between_members_as_percent_of_their_mean_size": 36.4}, "LDA against r²SCAN": {"on_each_member's_sign": {"agree": 3, "disagree": 0}, "on_each_pair's_order": {"agree": 2, "disagree": 0, "too_close_to_tell": 1}, "mean_difference": 0.0333, "mean_absolute_difference_as_percent_of_the_mean_size": 2.8, "mean_absolute_difference_in_changes_between_members_as_percent_of_their_mean_size": 27.3}}}, {"quantity": "the wurtzite phase's C33, in GPa", "methods_and_checks": ["DFT, for one domain at 0 K, from structures that the learned potential PET-MAD proposed. Each functional has its own relaxations. Against measurements, the stiffness of stress-free cells in r²SCAN+rVV10 had errors of −19 to +14% (5 values) in ZnO and its alloys."], "members": [{"member": "n = 0 (Zn48O48)", "r²SCAN+rVV10": 223.0, "r²SCAN": 221.0, "PBEsol": 217.0, "LDA": 239.0, "HSE06": 219.0}, {"member": "n = 1 (Zn45La2O48)", "r²SCAN+rVV10": 193.0, "r²SCAN": 193.0, "PBEsol": 193.0, "LDA": 204.0, "HSE06": 200.0}, {"member": "n = 2 (Zn42La4O48)", "r²SCAN+rVV10": 195.0, "r²SCAN": 197.0, "PBEsol": 194.0, "LDA": 210.0, "HSE06": 200.0}, {"member": "n = 3 (Zn39La6O48)", "note": "No value in r²SCAN+rVV10. It's unstable against some strain, so nothing that rests on its stiffness is given. Its own record lists a doubt. In r²SCAN+rVV10 and LDA the wurtzite cell would deform if it were wholly free.", "r²SCAN": 167.0, "PBEsol": 162.0, "HSE06": 170.0}], "agreement": {"margin": 1.5, "all methods": {"on_each_member's_sign": {"agree": 4, "disagree": 0}, "on_each_pair's_order": {"agree": 5, "disagree": 0, "too_close_to_tell": 1}}, "PBEsol against r²SCAN": {"on_each_member's_sign": {"agree": 4, "disagree": 0}, "on_each_pair's_order": {"agree": 5, "disagree": 0, "too_close_to_tell": 1}, "mean_difference": -3.0, "mean_absolute_difference_as_percent_of_the_mean_size": 1.5, "mean_absolute_difference_in_changes_between_members_as_percent_of_their_mean_size": 9.6}, "HSE06 against r²SCAN": {"on_each_member's_sign": {"agree": 4, "disagree": 0}, "on_each_pair's_order": {"agree": 5, "disagree": 0, "too_close_to_tell": 1}, "mean_difference": 2.75, "mean_absolute_difference_as_percent_of_the_mean_size": 1.9, "mean_absolute_difference_in_changes_between_members_as_percent_of_their_mean_size": 16.3}, "r²SCAN+rVV10 against r²SCAN": {"on_each_member's_sign": {"agree": 3, "disagree": 0}, "on_each_pair's_order": {"agree": 3, "disagree": 0}, "mean_difference": 0.0, "mean_absolute_difference_as_percent_of_the_mean_size": 0.7, "mean_absolute_difference_in_changes_between_members_as_percent_of_their_mean_size": 14.3}, "LDA against r²SCAN": {"on_each_member's_sign": {"agree": 3, "disagree": 0}, "on_each_pair's_order": {"agree": 3, "disagree": 0}, "mean_difference": 14.0, "mean_absolute_difference_as_percent_of_the_mean_size": 6.9, "mean_absolute_difference_in_changes_between_members_as_percent_of_their_mean_size": 25.0}}}]}